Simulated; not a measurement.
{"series": "Ions by the loss of SH from Bi(SH)ₙ, in the gas", "what_changes": "the number of SH ligands, n", "about": "These values are gathered from the members' own records, and the series may have further members that aren't given here. A pair of members is compared in the methods that have both. The methods disagree on it if two put it in opposite orders, each by more than any stated margin, and it's otherwise too close to tell if one is within that margin. Signs are counted likewise. A percentage is null where the mean size is within the margin. Agreement between methods doesn't show that they're right.", "quantities": [{"quantity": "the threshold at 0 K of dissociative attachment, with the electron on what is lost, in eV", "methods_and_checks": ["A threshold is the least energy that an electron has to bring for the parts at rest, with no barrier or resonance calculated, and a negative one means that the step gives out energy. Single points in PySCF, in a triple-zeta basis with diffuse functions (quadruple zeta for CCSD(T)), on ωB97X-D3(BJ) structures, with a shared spin–orbit shift and, unless the value is vertical, zero-point energy. A member may never have been made. Each ion has the lowest form that any start reached. Other isomers weren't searched for, and may lie lower. Thresholds of attachment aren't checked against measurements."], "members": [{"member": "e⁻ + Bi(SH) → Bi + SH⁻", "ωB97M-V": 0.04, "PBE0-D3(BJ)": 0.16, "r²SCAN-D4": 0.1, "B2GP-PLYP-D3(BJ)": 0.09, "CCSD(T)": -0.13}, {"member": "e⁻ + Bi(SH)2 → Bi(SH) + SH⁻", "ωB97M-V": -0.27, "PBE0-D3(BJ)": -0.15, "r²SCAN-D4": -0.21, "B2GP-PLYP-D3(BJ)": -0.2, "CCSD(T)": -0.36}, {"member": "e⁻ + Bi(SH)3 → Bi(SH)2 + SH⁻", "ωB97M-V": 0.01, "PBE0-D3(BJ)": 0.14, "r²SCAN-D4": 0.07, "B2GP-PLYP-D3(BJ)": 0.13, "CCSD(T)": 0.02}], "agreement": {"margin": 0.05, "all methods": {"on_each_member's_sign": {"agree": 1, "disagree": 1, "too_close_to_tell": 1}, "on_each_pair's_order": {"agree": 2, "disagree": 0, "too_close_to_tell": 1}}, "PBE0-D3(BJ) against ωB97M-V": {"on_each_member's_sign": {"agree": 1, "disagree": 0, "too_close_to_tell": 2}, "on_each_pair's_order": {"agree": 2, "disagree": 0, "too_close_to_tell": 1}, "mean_difference": 0.123, "mean_absolute_difference_as_percent_of_the_mean_size": 115.6, "mean_absolute_difference_in_changes_between_members_as_percent_of_their_mean_size": 3.2}, "r²SCAN-D4 against ωB97M-V": {"on_each_member's_sign": {"agree": 1, "disagree": 0, "too_close_to_tell": 2}, "on_each_pair's_order": {"agree": 2, "disagree": 0, "too_close_to_tell": 1}, "mean_difference": 0.06, "mean_absolute_difference_as_percent_of_the_mean_size": 56.3, "mean_absolute_difference_in_changes_between_members_as_percent_of_their_mean_size": 0.0}, "B2GP-PLYP-D3(BJ) against ωB97M-V": {"on_each_member's_sign": {"agree": 1, "disagree": 0, "too_close_to_tell": 2}, "on_each_pair's_order": {"agree": 2, "disagree": 0, "too_close_to_tell": 1}, "mean_difference": 0.08, "mean_absolute_difference_as_percent_of_the_mean_size": 75.0, "mean_absolute_difference_in_changes_between_members_as_percent_of_their_mean_size": 22.6}, "CCSD(T) against ωB97M-V": {"on_each_member's_sign": {"agree": 1, "disagree": 0, "too_close_to_tell": 2}, "on_each_pair's_order": {"agree": 2, "disagree": 0, "too_close_to_tell": 1}, "mean_difference": -0.0833, "mean_absolute_difference_as_percent_of_the_mean_size": 84.4, "mean_absolute_difference_in_changes_between_members_as_percent_of_their_mean_size": 58.1}}}, {"quantity": "the threshold at 0 K of dissociative ionisation, in eV", "methods_and_checks": ["A threshold is the least energy that an electron has to bring for the parts at rest, with no barrier or resonance calculated, and a negative one means that the step gives out energy. Single points in PySCF, in a triple-zeta basis with diffuse functions (quadruple zeta for CCSD(T)), on ωB97X-D3(BJ) structures, with a shared spin–orbit shift and, unless the value is vertical, zero-point energy. A member may never have been made. Each ion has the lowest form that any start reached. Other isomers weren't searched for, and may lie lower. The check that follows covers only the members that are marked as within it. On 16 measured thresholds of dissociative ionisation (of halomethanes, three hydrides and three carbonyls), ωB97M-V is off by a mean of 0.25 eV (2.1%), which passes the limit of 3% that was set beforehand, as do its trends."], "members": [{"member": "e⁻ + Bi(SH) → Bi⁺ + SH + 2 e⁻", "note": "One determinant may give only part of the spin–orbit lowering of the free Bi⁺, so thresholds that produce it may be too high.", "ωB97M-V": 9.52, "PBE0-D3(BJ)": 9.71, "r²SCAN-D4": 9.79, "B2GP-PLYP-D3(BJ)": 9.5, "CCSD(T)": 9.43}, {"member": "e⁻ + Bi(SH)2 → Bi(SH)⁺ + SH + 2 e⁻", "ωB97M-V": 9.76, "PBE0-D3(BJ)": 9.83, "r²SCAN-D4": 9.81, "B2GP-PLYP-D3(BJ)": 9.69, "CCSD(T)": 9.65}, {"member": "e⁻ + Bi(SH)3 → Bi(SH)2⁺ + SH + 2 e⁻", "ωB97M-V": 9.63, "PBE0-D3(BJ)": 9.61, "r²SCAN-D4": 9.55, "B2GP-PLYP-D3(BJ)": 9.54, "CCSD(T)": 9.55}], "agreement": {"margin": 0.05, "all methods": {"on_each_member's_sign": {"agree": 3, "disagree": 0}, "on_each_pair's_order": {"agree": 1, "disagree": 1, "too_close_to_tell": 1}}, "PBE0-D3(BJ) against ωB97M-V": {"on_each_member's_sign": {"agree": 3, "disagree": 0}, "on_each_pair's_order": {"agree": 2, "disagree": 1}, "mean_difference": 0.08, "mean_absolute_difference_as_percent_of_the_mean_size": 1.0, "mean_absolute_difference_in_changes_between_members_as_percent_of_their_mean_size": 87.5}, "r²SCAN-D4 against ωB97M-V": {"on_each_member's_sign": {"agree": 3, "disagree": 0}, "on_each_pair's_order": {"agree": 1, "disagree": 1, "too_close_to_tell": 1}, "mean_difference": 0.08, "mean_absolute_difference_as_percent_of_the_mean_size": 1.4, "mean_absolute_difference_in_changes_between_members_as_percent_of_their_mean_size": 145.8}, "B2GP-PLYP-D3(BJ) against ωB97M-V": {"on_each_member's_sign": {"agree": 3, "disagree": 0}, "on_each_pair's_order": {"agree": 2, "disagree": 0, "too_close_to_tell": 1}, "mean_difference": -0.06, "mean_absolute_difference_as_percent_of_the_mean_size": 0.6, "mean_absolute_difference_in_changes_between_members_as_percent_of_their_mean_size": 29.2}, "CCSD(T) against ωB97M-V": {"on_each_member's_sign": {"agree": 3, "disagree": 0}, "on_each_pair's_order": {"agree": 3, "disagree": 0}, "mean_difference": -0.0933, "mean_absolute_difference_as_percent_of_the_mean_size": 1.0, "mean_absolute_difference_in_changes_between_members_as_percent_of_their_mean_size": 12.5}}}, {"quantity": "the threshold at 0 K of dissociative attachment, with the electron on what remains, in eV", "methods_and_checks": ["A threshold is the least energy that an electron has to bring for the parts at rest, with no barrier or resonance calculated, and a negative one means that the step gives out energy. Single points in PySCF, in a triple-zeta basis with diffuse functions (quadruple zeta for CCSD(T)), on ωB97X-D3(BJ) structures, with a shared spin–orbit shift and, unless the value is vertical, zero-point energy. A member may never have been made. Each ion has the lowest form that any start reached. Other isomers weren't searched for, and may lie lower. Thresholds of attachment aren't checked against measurements."], "members": [{"member": "e⁻ + Bi(SH) → Bi⁻ + SH", "ωB97M-V": 1.16, "PBE0-D3(BJ)": 1.24, "r²SCAN-D4": 1.19, "B2GP-PLYP-D3(BJ)": 1.22, "CCSD(T)": 1.09}, {"member": "e⁻ + Bi(SH)2 → Bi(SH)⁻ + SH", "ωB97M-V": 0.52, "PBE0-D3(BJ)": 0.64, "r²SCAN-D4": 0.63, "B2GP-PLYP-D3(BJ)": 0.59, "CCSD(T)": 0.48}, {"member": "e⁻ + Bi(SH)3 → Bi(SH)2⁻ + SH", "ωB97M-V": 0.26, "PBE0-D3(BJ)": 0.4, "r²SCAN-D4": 0.4, "B2GP-PLYP-D3(BJ)": 0.35, "CCSD(T)": 0.25}], "agreement": {"margin": 0.05, "all methods": {"on_each_member's_sign": {"agree": 3, "disagree": 0}, "on_each_pair's_order": {"agree": 3, "disagree": 0}}, "PBE0-D3(BJ) against ωB97M-V": {"on_each_member's_sign": {"agree": 3, "disagree": 0}, "on_each_pair's_order": {"agree": 3, "disagree": 0}, "mean_difference": 0.113, "mean_absolute_difference_as_percent_of_the_mean_size": 17.5, "mean_absolute_difference_in_changes_between_members_as_percent_of_their_mean_size": 6.7}, "r²SCAN-D4 against ωB97M-V": {"on_each_member's_sign": {"agree": 3, "disagree": 0}, "on_each_pair's_order": {"agree": 3, "disagree": 0}, "mean_difference": 0.0933, "mean_absolute_difference_as_percent_of_the_mean_size": 14.4, "mean_absolute_difference_in_changes_between_members_as_percent_of_their_mean_size": 12.2}, "B2GP-PLYP-D3(BJ) against ωB97M-V": {"on_each_member's_sign": {"agree": 3, "disagree": 0}, "on_each_pair's_order": {"agree": 3, "disagree": 0}, "mean_difference": 0.0733, "mean_absolute_difference_as_percent_of_the_mean_size": 11.3, "mean_absolute_difference_in_changes_between_members_as_percent_of_their_mean_size": 3.3}, "CCSD(T) against ωB97M-V": {"on_each_member's_sign": {"agree": 3, "disagree": 0}, "on_each_pair's_order": {"agree": 3, "disagree": 0}, "mean_difference": -0.04, "mean_absolute_difference_as_percent_of_the_mean_size": 6.2, "mean_absolute_difference_in_changes_between_members_as_percent_of_their_mean_size": 6.7}}}]}